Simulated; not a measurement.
{"formula": "Rb8Bi2Se", "space_group": "Immm", "property": "spin–orbit splittings at the band edges", "method": {"name": "r²SCAN with spin–orbit coupling", "program": "dft", "known_error": "In our tests on 11 semiconductors with no atom heavier than tellurium, r²SCAN's split-off energies were typically 5% under the measured ones (in Carrier and Wei, arXiv:cond-mat/0403409), while its gaps are usually too narrow, and its spin splittings have had only one test against measurement (Sakano et al., arXiv:1205.3005)."}, "notes": ["The bands, and so the gap, were made self-consistent with spin–orbit coupling, with no atom moved.", "The crystal has an inversion, which with time reversal keeps every level twofold, so no band's spins are split.", "Coordinates of k are in the reciprocal axes of the conventional cell.", "The remaining notes are on the crystal's structure and ground state.", "The ground state's two gaps alone don't show whether spin–orbit coupling has inverted the bands.", "Without spin–orbit coupling, the gap in r²SCAN+rVV10 of a compound of Pb, Bi or Po can be far wider than the real one, as it is in PbTe and Bi₂Te₃.", "With spin–orbit coupling a gap in r²SCAN+rVV10 is usually too narrow, unless the bands are inverted, so it needn't be nearer the real one than the gap without."], "caution": "Some of these results are doubtful; see the notes after them.", "values": {"r²SCAN_gap_without_the_coupling_eV": 0.48, "r²SCAN_gap_with_the_coupling_eV": 0.19, "valence_top_at": "zone-boundary point k = (0, 0, 1)", "conduction_bottom_at": "Γ", "valence_spin_splitting_meV": 0, "valence_spin_splitting_coefficient_α_eV_Å": 0, "conduction_spin_splitting_meV": 0, "conduction_spin_splitting_coefficient_α_eV_Å": 0}, "structure": {"cell": {"a": 6.215, "b": 8.336, "c": 18.841}, "sites": [["Rb", "4g", 0, 0.255, 0], ["Rb", "4i", 0, 0, 0.1979], ["Rb", "8l", 0, 0.2468, 0.3585], ["Bi", "4j", 0.5, 0, 0.3236], ["Se", "2b", 0, 0.5, 0.5]], "relaxed_in": "r²SCAN+rVV10", "starting_structure": "a calculated one from the Alexandria database"}, "ground_state": {"method": "r²SCAN+rVV10", "program": "dft", "energy_above_hull_meV_per_atom": 17, "magnetic_order": "none"}, "notes_on_the_results": {"notes": ["In so narrow a gap the coupling may have inverted the bands, which this calculation doesn't check.", "Without the coupling, neither edge is a threefold level that lies clear of the other bands, so no split-off energy is given."]}, "run_times": {"this_property": ["r²SCAN single point, 2 runs (11 atoms): 9 s (24 k-points) and 29 s (72 k-points) on 4 vCPUs (Intel Xeon).", "r²SCAN single point with band energies (11 atoms, 48 k-points, bands at 63 k-points): 18 s on 16 vCPUs (Intel Xeon).", "r²SCAN single point with band energies (11 atoms, 48 k-points, bands at 11 k-points): 30 s on 4 vCPUs (Intel Xeon).", "r²SCAN+SOC single point with band energies (11 atoms, 36 k-points, with a search for the band edges over many further k-points): 13 s on 16 vCPUs (Intel Xeon).", "Together these used 13 vCPU-minutes."]}}